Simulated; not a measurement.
{"series": "TaH2*, on the clean faces of conductors", "what_changes": "the face", "about": "These values are gathered from the members' own records, and the series may have further members that aren't given here. A pair of members is compared in the methods that have both. The methods disagree on it if two put it in opposite orders, each by more than any stated margin, and it's otherwise too close to tell if one is within that margin. Signs are counted likewise. A percentage is null where the mean size is within the margin. Agreement between methods doesn't show that they're right.", "quantities": [{"quantity": "the energy of Ta(solid) + H2(g) → TaH2*, in eV", "methods_and_checks": ["Plane-wave PAW DFT. rev-vdW-DF2 made the structures and vibrations, from starts that learned potentials proposed, and r²SCAN+rVV10, optB88-vdW and RPBE are single points on those structures. optB88-vdW is close kin to rev-vdW-DF2, so their agreement shows little, and RPBE has no dispersion, so it binds large fragments too weakly. A star marks what is adsorbed. Each fragment is alone in its cell on a clean face, where a film that grows is crowded and rough. Energies are electronic, with no zero-point energy unless they say so. Against 9 binding energies of H, O and small molecules on Ru, Rh and Ir, derived from measurements, the mean absolute error was 0.33 eV (29% of the mean size) in rev-vdW-DF2, 0.49 (43%) in r²SCAN+rVV10, 0.33 (29%) in optB88-vdW and 0.29 (25%) in RPBE. In rev-vdW-DF2, all of them were too strong. RPBE's error is mostly that of NH₃ and two alkanes, which it binds too weakly or not at all. In rev-vdW-DF2, 7 differences between them of over 0.2 eV (0.61 on average) were 25% off, and 100% had the right sign. So rev-vdW-DF2 missed our pass mark (0.2 eV and 25%, with differences under 50% off and 85% right in sign). Trends between faces are barely tested. No measured case had a halogen, a precursor or a large ligand, or was on Mo or a compound. In all 26 whole reactions that were checked against tabulated enthalpies (of metal halides, carbonyls and RuO₄), all four methods put the way from the gaseous precursor to the film too far uphill, by a mean 1.6 to 1.9 eV a molecule (47% to 57% of the mean size). Their spread doesn't show this error, and how it's shared among the steps is unknown."], "members": [{"member": "TaSi₂(10-12)", "note": "It moves an atom of the slab by 1.26 Å, so it doesn't simply lie on the face as that was cut.", "rev-vdW-DF2": -0.26, "r²SCAN+rVV10": -0.43, "optB88-vdW": -0.24, "RPBE": -0.02}, {"member": "ε-TaN(10-11)", "rev-vdW-DF2": -0.51, "r²SCAN+rVV10": -0.6, "optB88-vdW": -0.54, "RPBE": -0.17}], "agreement": {"margin": 0.05, "all methods but RPBE": {"on_each_member's_sign": {"agree": 2, "disagree": 0}, "on_each_pair's_order": {"agree": 1, "disagree": 0}}, "all methods": {"on_each_member's_sign": {"agree": 1, "disagree": 0, "too_close_to_tell": 1}, "on_each_pair's_order": {"agree": 1, "disagree": 0}}, "r²SCAN+rVV10 against rev-vdW-DF2": {"on_each_member's_sign": {"agree": 2, "disagree": 0}, "on_each_pair's_order": {"agree": 1, "disagree": 0}, "mean_difference": -0.13, "mean_absolute_difference_as_percent_of_the_mean_size": 33.8, "mean_absolute_difference_in_changes_between_members_as_percent_of_their_mean_size": 32.0}, "optB88-vdW against rev-vdW-DF2": {"on_each_member's_sign": {"agree": 2, "disagree": 0}, "on_each_pair's_order": {"agree": 1, "disagree": 0}, "mean_difference": -0.005, "mean_absolute_difference_as_percent_of_the_mean_size": 6.5, "mean_absolute_difference_in_changes_between_members_as_percent_of_their_mean_size": 20.0}, "RPBE against rev-vdW-DF2": {"on_each_member's_sign": {"agree": 1, "disagree": 0, "too_close_to_tell": 1}, "on_each_pair's_order": {"agree": 1, "disagree": 0}, "mean_difference": 0.29, "mean_absolute_difference_as_percent_of_the_mean_size": 75.3, "mean_absolute_difference_in_changes_between_members_as_percent_of_their_mean_size": 40.0}}}]}